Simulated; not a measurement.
{"formula": "K2CuBr2Cl2", "space_group": "Cmmm", "property": "band gap", "method": {"name": "HSE06, without phonons or spin–orbit coupling", "program": "dft", "known_error": "In our tests on 44 magnetic insulators of 3d metals, HSE06 missed the measured gap, mostly an edge of absorption, by 0.7 eV on average, and was usually too wide."}, "notes": ["Whether the gap is direct is judged in the zone of the magnetic cell, which is twice as large as the crystal's primitive cell and folds its bands.", "The remaining notes are on the crystal's structure and ground state.", "A non-collinear magnetic order, of which none was calculated, may be lower.", "r²SCAN+rVV10 can choose the wrong magnetic order, or give one to a crystal that really has none."], "values": {"band_gap_eV": 2.42, "gap_type": "indirect", "least_direct_gap_eV": 2.56, "sizes_of_the_largest_moments_within_atomic_spheres_μB": {"Cu": 0.58}}, "structure": {"cell": {"a": 9.615, "b": 10.675, "c": 4.098}, "sites": [["K", "4e", 0.25, 0.25, 0], ["Cu", "2c", 0.5, 0, 0.5], ["Br", "4h", 0.2465, 0, 0.5], ["Cl", "4j", 0, 0.2885, 0.5]], "relaxed_in": "r²SCAN+rVV10", "starting_structure": "a calculated one, made by putting other elements into a structure from the Materials Project or the Crystallography Open Database and relaxing it with the learned potential PET-OMat"}, "ground_state": {"method": "r²SCAN+rVV10", "program": "dft", "energy_above_hull_meV_per_atom": 17, "band_gap_eV": 1.01, "magnetic_order": "antiferromagnetic"}, "run_times": {"this_property": ["HSE06 single point with band energies (14 atoms, 3×3×3 k-mesh, bands at 7 k-points, spin-polarised): 75 s on 16 vCPUs (Intel Xeon)."]}}